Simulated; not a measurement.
{"formula": "Sr2GaTaO6", "space_group": "I4/m", "property": "electric field gradients and quadrupole couplings", "method": {"name": "r²SCAN", "program": "dft", "known_error": "In our tests on 74 crystals, 83 quadrupole couplings of various elements lay typically 10% from the measured ones, and within 25% four times in five, though small ones can be far off."}, "notes": ["The gradients are for atoms at rest. Vzz is the tensor's principal value of largest size. A coupling is the size of eQVzz/h, for the isotope's tabulated quadrupole moment Q (Stone, IAEA, INDC(NDS)-0833, 2021). A site's number counts its element's sites in the structure's order.", "Spin–orbit coupling is left out, which can move the gradients at and beside Ta. In our tests it moved some heavy elements' by next to nothing, and Bi's in Bi₂Se₃ by over half.", "The remaining notes are on the crystal's structure and ground state.", "In a wide-gap oxide of Ti, V, Nb, Ta, Mo or W, the gap in r²SCAN is typically 0 to 15% below the measured edge of absorption, by our tests.", "With spin–orbit coupling a gap in r²SCAN is usually too narrow, so it needn't be nearer the real one than the gap without."], "values": {"sites": {"Sr": {"Vzz_1e21_V_per_m2": -2.2, "asymmetry": 0.0, "isotope": "87Sr", "quadrupole_coupling_size_MHz": 16.2, "highest_NQR_line_MHz": 2.7}, "Ga": {"Vzz_1e21_V_per_m2": 0.37, "asymmetry": 0.0, "Vzz_axis": "along c (towards a neighbouring O)", "isotope": "69Ga", "quadrupole_coupling_size_MHz": 1.53, "highest_NQR_line_MHz": 0.766}, "Ta": {"Vzz_1e21_V_per_m2": 0.87, "asymmetry": 0.0, "isotope": "181Ta", "quadrupole_coupling_size_MHz": 66.5, "highest_NQR_line_MHz": 14.3}, "O1": {"Vzz_1e21_V_per_m2": 3.51, "asymmetry": 0.0, "isotope": "17O", "quadrupole_coupling_size_MHz": 2.17, "highest_NQR_line_MHz": 0.651}, "O2": {"Vzz_1e21_V_per_m2": 3.71, "asymmetry": 0.06, "isotope": "17O", "quadrupole_coupling_size_MHz": 2.3, "highest_NQR_line_MHz": 0.688}}}, "structure": {"cell": {"a": 5.561, "c": 7.927}, "sites": [["Sr", "4d", 0, 0.5, 0.25], ["Ga", "2a", 0, 0, 0], ["Ta", "2b", 0, 0, 0.5], ["O", "4e", 0, 0, 0.2502], ["O", "8h", 0.2222, 0.2777, 0]], "relaxed_in": "r²SCAN", "starting_structure": "a measured one from the Crystallography Open Database"}, "ground_state": {"method": "r²SCAN", "program": "dft", "energy_above_hull_meV_per_atom": 0, "magnetic_order": "none"}, "notes_on_the_results": {"notes": ["By Löwdin's projections, Ga's p orbital along the axis of Vzz holds 0.45 electrons, and the two across it 0.45 each on average. These counts move charge from anions to cations, so they compare only between sites with like neighbours, and to about 0.03 electron. So small an imbalance says little about the gradient."]}, "run_times": {"this_property": ["r²SCAN single point with electric field gradients (10 atoms, 300 k-points): 5 s on 4 vCPUs (AMD EPYC).", "r²SCAN single point (10 atoms, 300 k-points): 6 s on 4 vCPUs (AMD EPYC).", "Together these used 44 vCPU-seconds."]}}